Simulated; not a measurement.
{"formula": "SrAsP2", "space_group": "C2/m", "property": "electric field gradients and quadrupole couplings", "method": {"name": "r²SCAN", "program": "dft", "known_error": "In our tests on 74 crystals, 83 quadrupole couplings of various elements lay typically 10% from the measured ones, and within 25% four times in five, though small ones can be far off."}, "notes": ["The gradients are for atoms at rest. Vzz is the tensor's principal value of largest size. A coupling is the size of eQVzz/h, for the isotope's tabulated quadrupole moment Q (Stone, IAEA, INDC(NDS)-0833, 2021)."], "caution": "Some of these results are doubtful; see the notes after them.", "values": {"sites": {"Sr": {"Vzz_1e21_V_per_m2": 3.65, "asymmetry": 0.59, "isotope": "87Sr", "quadrupole_coupling_size_MHz": 26.9, "highest_NQR_line_MHz": 4.35}, "As": {"Vzz_1e21_V_per_m2": -17.7, "asymmetry": 0.11, "Vzz_axis": "at 68° to its shortest bond (to P)", "isotope": "75As", "quadrupole_coupling_size_MHz": 133, "highest_NQR_line_MHz": 66.8}, "P": {"Vzz_1e21_V_per_m2": -11.8, "asymmetry": 0.69}}}, "structure": {"cell": {"a": 9.352, "b": 7.482, "c": 5.803, "beta": 113.03}, "sites": [["Sr", "4i", 0.1572, 0, 0.3424], ["As", "4i", 0.4945, 0, 0.2107], ["P", "8j", 0.1474, 0.2391, 0.8196]], "relaxed_in": "r²SCAN", "starting_structure": "a calculated one from the Open Quantum Materials Database"}, "ground_state": {"method": "r²SCAN", "program": "dft", "energy_above_hull_meV_per_atom": 35, "magnetic_order": "none"}, "notes_on_the_results": {"notes": ["By Löwdin's projections, As's p orbital along the axis of Vzz holds 1.30 electrons, and the two across it 0.97 each on average. These counts move charge from anions to cations, so they compare only between sites with like neighbours, and to about 0.03 electron. In our tests such counts followed large changes of a gradient, but not always those of about 10%.", "At Sr and P, a coarser mesh of k-points may change the gradient by up to a quarter, or by 0.04 × 10²¹ V/m² where it is small.", "The remaining notes are on the crystal's structure and ground state.", "The ground state's bands, in r²SCAN, touch or overlap only slightly, and that functional can close a real gap."]}, "run_times": {"this_property": ["r²SCAN single point with electric field gradients, 2 runs (8 atoms): 14 s (1,053 k-points) and 22 s (2,156 k-points) on 16 vCPUs (AMD EPYC).", "r²SCAN single point (8 atoms, 490 k-points): 10 s on 16 vCPUs (AMD EPYC).", "Together these used 12 vCPU-minutes."]}}